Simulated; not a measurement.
{"formula": "SrBr2", "space_group": "Pnma", "property": "orbital make-up of the electronic states", "method": {"name": "r²SCAN+rVV10, with Löwdin's projections of the states", "program": "our DFT code", "known_error": "In our tests on 61 crystals, our DFT code and VASP agreed within 0.05 eV on a centre and 1 point on a share nine times in ten, but another choice of orbitals often changes a share by 10 to 60% of itself, and typically moves a centre by 0.1 eV, or by 0.3 for an early metal's d and 0.7 for a metal's p."}, "notes": ["Our DFT code projects the states on free atoms' orbitals, made orthogonal by Löwdin's method, and our own script averages over energy, so counts and shares are approximate.", "A shell's centre is the mean energy of the middle 80% of its filled states, over all its element's atoms, and its marks are the means around their 10% and 90% points. Its count includes its share of the bonds, so a formally empty shell has one too.", "Energies are from the valence-band top, and states are counted down to −17 eV. A shell may have gaps between its marks, so its centre is a mean and needn't be a level. Weight in a distant band can pull a mark far out, and the centre too.", "The shares of the highest filled and the lowest empty state are means over any states that are degenerate with them. Those within 0.3 eV can differ, since a flatter band nearby can outweigh that state.", "The empty d shell of Sr is projected on for the shares, and not for the counts.", "The d shell of Sr is wide enough to take in part of the neighbours' states, so its weight in the filled states can be too high.", "These states are calculated without spin–orbit coupling, which would split Br 4p.", "The remaining notes are on the crystal's structure and ground state.", "A real form can lie above another if it is made at high pressure or temperature. DFT can also misrank two forms, as r²SCAN puts rutile above anatase, and hcp Co above bcc.", "The gap of a halide in r²SCAN+rVV10 is typically 25 to 35% too narrow, by our tests."], "caution": "Some of these results are doubtful; see the notes after them.", "values": {"filled_shells": {"Br 4p": {"electrons_per_atom": 5.8, "centre_eV": -1.16, "lower_mark_eV": -2.1, "upper_mark_eV": -0.3}}, "shares_within_0.3_eV_of_the_valence_band_top_percent": {"Br 4p": 96, "Sr 4d": 3, "the rest": 1}, "shares_within_0.3_eV_of_the_conduction_band_bottom_percent": {"Sr 4d": 13, "Br 4p": 3, "the rest": 84}, "shares_of_the_highest_filled_state_percent": {"Br 4p": 98, "Sr 4d": 2, "the rest": 1}, "shares_of_the_lowest_empty_state_percent": {"Br 4p": 1, "Sr 4d": 1, "the rest": 98}}, "structure": {"cell": {"a": 11.279, "b": 4.675, "c": 7.753}, "sites": [["Sr", "4c", 0.1684, 0.25, 0.1377], ["Br", "4c", 0.3781, 0.25, 0.8833], ["Br", "4c", 0.3905, 0.25, 0.3817]], "relaxed_in": "r²SCAN+rVV10", "starting_structure": "a calculated one from the Materials Project"}, "ground_state": {"method": "r²SCAN+rVV10", "program": "our DFT code", "energy_above_hull_meV_per_atom": 12, "magnetic_order": "none"}, "notes_on_the_results": {"notes": ["The rest of the states lies in shells that aren't named, such as most elements' outer s, or in no orbital, as between the atoms. At the conduction-band bottom it is so large that the named shells are a poor description. Most metals' empty p shells aren't projected on, so their neighbours' counts and shares take in part of that weight.", "The remaining notes are on the crystal's structure and ground state.", "The crystal lies 12 meV per atom above another structure of this formula, a measured one (COD 1535424) in space group P4/n."]}, "run_times": {"this_property": ["Our DFT code, r²SCAN+rVV10 single point with density of states, 2 runs (12 atoms, 72 k-points, 420-point k-mesh for the density of states): 15 to 19 s each on 16 vCPUs (AMD EPYC).", "Of these, the runs added for the analysis of the shells (methods run: r²SCAN+rVV10) used 4.0 vCPU-minutes.", "Of these, the runs added for the analysis of the band edges (methods run: r²SCAN+rVV10) used 5.1 vCPU-minutes.", "A calculation may also rest on runs that weren't added for it."]}}